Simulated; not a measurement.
{"formula": "MgMn2S4", "space_group": "P2/m", "property": "orbital make-up of the electronic states", "method": {"name": "r²SCAN, with Löwdin's projections of the states", "program": "our DFT code", "known_error": "In our tests on 61 crystals, our DFT code and VASP agreed within 0.05 eV on a centre and 1 point on a share nine times in ten, but another choice of orbitals often changes a share by 10 to 60% of itself, and typically moves a centre by 0.1 eV, or by 0.3 for an early metal's d and 0.7 for a metal's p."}, "notes": ["Our DFT code projects the states on free atoms' orbitals, made orthogonal by Löwdin's method, and our own script averages over energy, so counts and shares are approximate.", "A shell's centre is the mean energy of the middle 80% of its filled states, over all its element's atoms, and its marks are the means around their 10% and 90% points. Its count includes its share of the bonds, so a formally empty shell has one too.", "Energies are from the valence-band top, and states are counted down to −12 eV, or −17 for S 3p. A shell may have gaps between its marks, so its centre is a mean and needn't be a level. Weight in a distant band can pull a mark far out, and the centre too.", "The shares of the highest filled and the lowest empty state are means over any states that are degenerate with them. Those within 0.3 eV can differ, since a flatter band nearby can outweigh that state.", "The rest of the states lies in shells that aren't named, such as most elements' outer s, or in no orbital, as between the atoms. Most metals' empty p shells aren't projected on, so their neighbours' counts and shares take in part of that weight.", "The remaining notes are on the crystal's structure and ground state.", "r²SCAN can choose the wrong magnetic order, or give one to a crystal that really has none."], "caution": "The crystal's structure or ground state is in some doubt; see the notes after the results.", "values": {"filled_shells": {"Mn 3d": {"electrons_per_atom": 5.3, "centre_eV": -2.9, "lower_mark_eV": -4.4, "upper_mark_eV": -1.0}, "S 3p": {"electrons_per_atom": 4.9, "centre_eV": -2.59, "lower_mark_eV": -4.8, "upper_mark_eV": -0.6}}, "shares_within_0.3_eV_of_the_valence_band_top_percent": {"S 3p": 69, "Mn 3d": 26, "the rest": 5}, "shares_within_0.3_eV_of_the_conduction_band_bottom_percent": {"S 3p": 57, "Mn 3d": 37, "the rest": 7}, "shares_of_the_highest_filled_state_percent": {"S 3p": 73, "Mn 3d": 22, "the rest": 4}, "shares_of_the_lowest_empty_state_percent": {"S 3p": 52, "Mn 3d": 41, "the rest": 7}}, "structure": {"cell": {"a": 6.032, "b": 3.404, "c": 6.355, "beta": 91.74}, "sites": [["Mg", "1a", 0, 0, 0], ["Mn", "1d", 0.5, 0, 0], ["Mn", "1f", 0, 0.5, 0.5], ["S", "2m", 0.205, 0, 0.6659], ["S", "2n", 0.2886, 0.5, 0.1598]], "relaxed_in": "r²SCAN", "starting_structure": "a calculated one from the Materials Project"}, "ground_state": {"method": "r²SCAN", "program": "our DFT code", "energy_above_hull_meV_per_atom": 77, "magnetic_order": "antiferromagnetic"}, "notes_on_the_results": {"notes": ["The remaining notes are on the crystal's structure and ground state.", "Another structure of this formula, one from the Materials Project in space group Imma, lies 35 meV per atom below the crystal.", "In its magnetic order, a distortion shifts atoms by up to 0.01 Å, which is averaged out in the structure that is given.", "Without a U, the gap in r²SCAN of a compound with moments on an open d shell can be several times too narrow."]}, "run_times": {"this_property": ["Our DFT code, r²SCAN single point with density of states (14 atoms, 6×6×6 k-mesh, 11×11×11 k-mesh for the density of states, spin-polarised): 87 s on 16 vCPUs (AMD EPYC)."]}}